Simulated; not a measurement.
{"formula": "NaTlReCl6", "space_group": "P-31c", "property": "refractive index and optical absorption", "method": {"name": "r²SCAN+rVV10 by independent particles, moved to HSE06's gap, without excitons, local fields, phonons or spin–orbit coupling", "program": "dft", "known_error": "We have no test on magnets, and in our tests on 54 other crystals with direct gaps over 1.2 eV, it missed the refractive index measured below the gap by 3% on average."}, "notes": ["In a magnet one shift for all transitions is crude, and those within an ion's own shell, which colour many such crystals, are missing. With Tl, spin–orbit coupling could lower the edge by anything from almost nothing to about 1.2 eV, and no value from this spectrum is corrected for that. If p, d or f levels of Tl and Re form a band edge, spin–orbit coupling mixes them, which can brighten a weak or forbidden transition, though not one that parity forbids.", "Spin–orbit coupling, which is left out, may change the gap and this spectrum.", "The onsets share the error of HSE06's gap. In our one test on a magnet of a 4d or 5d metal HSE06's gap was about 2 eV wider than the measured one, and in 44 magnetic insulators of 3d metals it missed by 0.7 eV on average.", "The remaining notes are on the crystal's structure and ground state.", "Without a U, the gap in r²SCAN+rVV10 of a compound with moments on an open d shell can be several times too narrow.", "With spin–orbit coupling a gap in r²SCAN+rVV10 is usually too narrow, so it needn't be nearer the real one than the gap without.", "The magnetic orders were compared without spin–orbit coupling, which is strong on Re, and can change which is lowest.", "r²SCAN+rVV10 can choose the wrong magnetic order, or give one to a crystal that really has none."], "caution": "Some of these results are doubtful; see the notes after them.", "values": {"refractive_index_at_long_wavelengths": 1.9, "electronic_permittivity": 3.61, "refractive_index_at_589_nm": 1.98, "refractive_index_at_589_nm_by_polarisation": {"across c": 1.97, "along c": 1.99}, "birefringence_at_long_wavelengths": 0.017, "birefringence_at_589_nm": 0.026, "abbe_number": 12, "onset_of_direct_absorption_at_1_per_μm_eV": 2.9, "onset_above_band_gap_eV": 0.09, "onset_of_direct_absorption_at_10_per_μm_eV": 3.07, "direct_absorption_at_589_nm_per_μm": 0, "efficiency_of_an_ideal_solar_cell_0.5_μm_thick_by_direct_absorption_percent": 4.8}, "structure": {"cell": {"a": 6.817, "c": 12.764}, "sites": [["Na", "2c", "1/3", "2/3", 0.25], ["Tl", "2b", 0, 0, 0], ["Re", "2d", "2/3", "1/3", 0.25], ["Cl", "12i", 0.044, 0.3927, 0.6421]], "relaxed_in": "r²SCAN+rVV10", "starting_structure": "a calculated one from the Alexandria database"}, "ground_state": {"method": "r²SCAN+rVV10", "program": "dft", "energy_above_hull_meV_per_atom": 64, "magnetic_order": "antiferromagnetic"}, "notes_on_the_results": {"notes": ["Every transition is moved up by 0.98 eV, which makes the least direct gap 2.88 eV, as in HSE06. The band gap in HSE06 is 2.81 eV, and without phonons nothing is absorbed between the two.", "The transition across r²SCAN+rVV10's least direct gap is weak: its Kane energy 2|p|²/m is 0.07 eV, as a mean over polarisations (0.04 across c and 0.14 along c). That is summed over the 2 transitions within about 0.03 eV of the lowest. The first transition at that point whose mean Kane energy is 1 eV or more lies 1.99 eV higher.", "The polarisations' onsets lie close together: their spread, from where one reaches 1 per μm to where all do, is 0.04 eV.", "Up to 10 eV, the mean ε₂, smoothed by 0.1 eV, has 6 peaks, of which the lowest in energy and the most prominent are 1.1 at 3.1 eV, 4.2 at 5.0 eV, 5.2 at 7.9 eV and 4.5 at 8.4 eV.", "Sunlight (AM1.5G) offers 3.0 mA/cm² above the band gap of 2.81 eV, of which a film 500 nm thick on a mirror, with no reflection at its front, absorbs 2.1 by direct transitions. With only the radiative loss of a perfect absorber with that gap, a film's efficiency would be 4.8%.", "The order of its spins splits polarisations that the given structure makes alike, so the spread of the onsets is unsure, and the birefringence may owe something to that order.", "The remaining notes are on the crystal's structure and ground state.", "The ground state's band edges weren't searched for again with spin–orbit coupling, so its gap with that may be too wide."]}, "run_times": {"this_property": ["HSE06 single point with band energies (36 atoms, 6 k-points, bands at 9 k-points, spin-polarised): 2.0 min on 32 vCPUs (Intel Xeon).", "r²SCAN+rVV10 single point with independent-particle optics (36 atoms, 54 k-points, 359 bands, k·p interpolation between the k-points, spin-polarised): 5.7 min on 16 vCPUs (Intel Xeon).", "r²SCAN+rVV10 single point with independent-particle optics (36 atoms, 54 k-points, 1 k-point for the optics, 86 empty bands, spin-polarised): 4.5 min on 16 vCPUs (Intel Xeon).", "Together these used 3.8 vCPU-hours."]}}